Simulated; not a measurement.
{"formula": "HgCdTe2", "space_group": "Pmn2_1", "property": "point defect", "of": {"defect": "Li on Hg's site"}, "method": {"name": "HSE06 supercell at one k-point, with the atoms held where r²SCAN+rVV10 left them after a search in PBEsol, and corrected for its size", "program": "VASP 6.6.1, with our DFT code for the band gap and the permittivities, and pydefect 0.10.1 for the correction"}, "notes": ["Only the nearest neighbours are listed, so longer bonds may be left out.", "A shallow level's depth isn't the hybrid's own, since the model takes its mass and permittivity from the study in r²SCAN.", "The remaining notes are on the crystal's structure and ground state.", "The ground state's two gaps alone don't show whether spin–orbit coupling has inverted the bands.", "With spin–orbit coupling a gap in r²SCAN+rVV10 is usually too narrow, unless the bands are inverted, so it needn't be nearer the real one than the gap without."], "caution": "Some of these results are doubtful; see the notes after them.", "structure": {"cell": {"a": 4.604, "b": 7.965, "c": 7.568}, "sites": [["Hg", "2a", 0, 0.0829, 0], ["Cd", "2a", 0, 0.4177, 0.4997], ["Te", "2a", 0, 0.0841, 0.3739], ["Te", "2a", 0, 0.4173, 0.8729]], "relaxed_in": "r²SCAN+rVV10", "starting_structure": "a calculated one from the Alexandria database"}, "values": {"host_band_gap_eV": 0.72, "stable_charges": [0, -1], "transition_levels": [{"charges": "0/-1", "above_valence_band_eV": 0.04, "below_conduction_band_eV": 0.68, "kind": "shallow acceptor"}]}, "ground_state": {"method": "r²SCAN+rVV10", "program": "our DFT code", "energy_above_hull_meV_per_atom": 9, "magnetic_order": "none"}, "notes_on_the_results": {"notes": ["Charges from +1 to −1 were calculated, in a supercell of 48 atoms whose images lie 11.0 Å apart. There, at one mean-value k-point, away from Γ, VASP relaxed ten defect structures with PBEsol, and then, with r²SCAN+rVV10, the best at each charge that the defect held. A relaxation stops, often at its first step in the second functional, once it is predicted to gain under 4 meV more in the first or 8 meV in the second, and that gain is counted. One that runs out of steps may have up to 50 meV left. The size correction (after Kumagai and Oba) uses a static permittivity of 13.5 to 14.5 by axis, from our DFT code's perturbation theory with r²SCAN. That functional gives this crystal a direct gap of only 0.34 eV, so the permittivity is a rough one, from a coarse k-mesh that avoids the points of high symmetry.", "VASP then ran HSE06 on three of the defect's structures and on the perfect cell, with the atoms held. Those are the states that were stable in r²SCAN or might become so, and the hybrid hasn't tested any other charge. The valence-band top is the perfect cell's highest level, moved by r²SCAN's step from its k-point to the true top, and the gap of 0.7 eV is HSE06's by our DFT code. These values leave out spin–orbit coupling, which narrows the ground state's gap by 0.23 eV.", "As the Fermi level rises through the gap, the defect's charge goes from 0 to −1. (0/−1) is shallow: no deeper state of its hole was found, and a hydrogen-like model with a calculated band mass of 0.55 free-electron masses binds it by roughly 0.038 eV. No positive state was found to be stable in the gap (though the crossing (+1/−1) lies only 0.06 eV inside the valence band).", "Counting from the valence-band top, the study from r²SCAN+rVV10's energies, in the same gap, has (0/−1) shallow, about 0.038 eV from the valence-band top by a hydrogen-like model.", "At a charge of −1, it has 4 Te at 2.72 to 2.75 Å, where Hg had 4 Te at 2.83 Å.", "In HSE06 some of the charge is in a band at a charge of 0, so that state is left out.", "These further numbers aren't settled. A state at a charge of 0 isn't counted, since some of the charge is in a band. If it is counted, then by HSE06's own states, at +1, 0 and −1, (0/−1) lies 0.01 eV inside the valence band. The energy of so spread a hole depends on the cell. At its one k-point, the perfect crystal's highest filled level lies 0.20 eV below the valence-band top, and the hole gains up to 0.08 eV by exchange with itself.", "Another form of this crystal is 5 meV per atom lower, so this one may be unstable to a distortion that this supercell can't hold.", "The remaining notes are on the crystal's structure and ground state.", "In r²SCAN+rVV10, a gap as narrow as this crystal's is often half the real one, or less."], "on_the_method": {"known_error": "Only two deep acceptors' levels were checked, which were 0.06 and 0.13 eV deeper than measured."}}, "run_times": {"this_property": ["Our DFT code, r²SCAN single point, 2 runs (8 atoms): 10 s (45 k-points) and 20 s (144 k-points) on 4 vCPUs.", "Our DFT code, r²SCAN single point with band energies (8 atoms, 90 k-points, bands at 111 k-points): 14 s on 16 vCPUs (AMD EPYC).", "Our DFT code, r²SCAN single point with band energies, 2 runs (8 atoms, 90 k-points, bands at 4 k-points): 15 to 18 s each on 4 vCPUs (AMD EPYC).", "Our DFT code, HSE06 single point (8 atoms, 54 k-points): 1.8 min on 16 vCPUs (AMD EPYC).", "Our DFT code, r²SCAN single point with band energies (8 atoms, 72 k-points, bands at 4 k-points): 15 s on 4 vCPUs (AMD EPYC).", "Our DFT code, r²SCAN DFPT permittivity and Born charges with their ground state (8 atoms, 45 k-points): 3.0 min on 16 vCPUs (AMD EPYC).", "Our DFT code, r²SCAN DFPT Γ-point phonons with their ground state (8 atoms, 45 k-points): 15 min on 16 vCPUs (AMD EPYC).", "pydefect, finite-size charge corrections, 11 runs: 2 to 3 s each on 4 vCPUs, summing to 26 s.", "Its runs, timed or not, include those on the perfect crystal, and the semilocal search for the defect's structures."]}}